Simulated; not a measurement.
{"formula": "NiSnAs", "space_group": "P2_1/c", "property": "plasma frequency and Fermi velocity", "method": {"name": "r²SCAN", "program": "The DFT code and BoltzTraP2 26.3.1", "known_error": "In our tests on 28 metals, its plasma frequencies missed the measured ones by 13% in the median and were mostly too high, most of all in the magnets Fe and FeSn, at 1.7 and 2.6 times the measured."}, "notes": ["BoltzTraP2 interpolated the bands from 742 irreducible k-points. The sums over the Fermi surface are at 300 K, without spin–orbit coupling. The plasma frequency is Drude's, unscreened. All electrons are taken to have one mean free path λ, which isn't calculated. Correlations that make electrons heavier are left out."], "values": {"plasma_frequency_eV": 2.43, "rms_fermi_velocity_1e5_m_per_s": 4.67, "resistivity_times_mean_free_path_1e-16_ohm_m2": 42.6, "lowest_plasma_frequency_eV": 2.0, "highest_plasma_frequency_eV": 3.05, "resistivity_times_mean_free_path_along_best_axis_1e-16_ohm_m2": 29.1, "resistivity_times_mean_free_path_along_worst_axis_1e-16_ohm_m2": 56.4}, "structure": {"cell": {"a": 6.27, "b": 6.205, "c": 6.296, "beta": 117.91}, "sites": [["Ni", "4e", 0.2076, 0.0149, 0.2088], ["Sn", "4e", 0.3456, 0.6376, 0.1397], ["As", "4e", 0.1533, 0.1384, 0.8351]], "relaxed_in": "r²SCAN", "starting_structure": "a calculated one from the Alexandria database"}, "ground_state": {"method": "r²SCAN", "program": "dft", "energy_above_hull_meV_per_atom": 0, "magnetic_order": "none"}, "notes_on_the_results": {"notes": ["The plasma frequency is 3.05 eV at 11° from the normal to the ab plane, 2.12 at 11° from a and 2.00 along b, with a root mean square of 2.43. On their own k-mesh, these sums have 0.19 states per eV and atom at the Fermi level.", "The resistivity times λ is 29.1 × 10⁻¹⁶ Ω m² at 6° from the normal to the ab plane, 54.3 at 6° from a and 56.4 along b, with a harmonic mean of 42.6."]}, "run_times": {"this_property": ["r²SCAN single point with band energies, 5 runs (12 atoms, 192 k-points): from 16 s (bands at 108 k-points) to 38 s (bands at 742 k-points) on 16 vCPUs (AMD EPYC), summing to 2.1 min.", "BoltzTraP2, band interpolation and Boltzmann transport, 3 runs (12 atoms, 7 bands): from 3 s (108 irreducible k-points) to 6 s (742 irreducible k-points) on 4 vCPUs (AMD EPYC), summing to 13 s.", "Together these used 35 vCPU-minutes."]}}